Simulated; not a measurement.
{"formula": "La8GeSe4S3", "space_group": "R-3m", "property": "orbital make-up of the electronic states", "method": {"name": "r²SCAN+rVV10, with Löwdin's projections of the states", "program": "our DFT code", "known_error": "In our tests on 61 crystals, our DFT code and VASP agreed within 0.05 eV on a centre and 1 point on a share nine times in ten, but another choice of orbitals often changes a share by 10 to 60% of itself, and typically moves a centre by 0.1 eV, or by 0.3 for an early metal's d and 0.7 for a metal's p."}, "notes": ["Our DFT code projects the states on free atoms' orbitals, made orthogonal by Löwdin's method, and our own script averages over energy, so counts and shares are approximate.", "A shell's centre is the mean energy of the middle 80% of its filled states, over all its element's atoms, and its marks are the means around their 10% and 90% points. Its count includes its share of the bonds, so a formally empty shell has one too.", "Energies are from the Fermi level, and states are counted down to −12 eV, or −17 for La 5d, Ge 4s, Ge 4p, Se 4p and S 3p. A shell may have gaps between its marks, so its centre is a mean and needn't be a level. Weight in a distant band can pull a mark far out, and the centre too.", "Densities of states are of both spins, and are converged to about 5%, except beside narrow peaks and in dips. Those at the Fermi level are averaged over about 0.1 eV, so beside a steep edge they take in its tail.", "The rest of the states lies in shells that aren't named, such as most elements' outer s, or in no orbital, as between the atoms. Most metals' empty p shells aren't projected on, so their neighbours' counts and shares take in part of that weight.", "The d shell of La is wide enough to take in part of the neighbours' states, so its weight in the filled states and at the Fermi level can be too high.", "The f shell of La is empty in the free atom, so its count is mixed in from other states, and its weight in the filled states and at the Fermi level depends much on the projection.", "These states are calculated without spin–orbit coupling, which would split Se 4p."], "values": {"filled_shells": {"La 5d": {"electrons_per_atom": 2.1, "centre_eV": null, "lower_mark_eV": null, "upper_mark_eV": -0.4}, "La 4f": {"electrons_per_atom": 0.2, "centre_eV": -2.34, "lower_mark_eV": -4.8, "upper_mark_eV": -0.2}, "Ge 4s": {"electrons_per_atom": 1.3, "centre_eV": -7.93, "lower_mark_eV": -8.0, "upper_mark_eV": -7.1}, "Ge 4p": {"electrons_per_atom": 2.9, "centre_eV": -1.68, "lower_mark_eV": -2.2, "upper_mark_eV": -1.2}, "Se 4p": {"electrons_per_atom": 4.5, "centre_eV": -4.22, "lower_mark_eV": -5.1, "upper_mark_eV": -3.7}, "S 3p": {"electrons_per_atom": 4.5, "centre_eV": -4.67, "lower_mark_eV": -5.3, "upper_mark_eV": -3.9}}, "states_at_the_fermi_level_per_eV_per_atom": 0.47, "mean_states_per_eV_per_atom_in_ranges_from_the_fermi_level": {"−1.5 to 0 eV": 0.26, "−0.3 to 0 eV": 0.38, "0 to 0.3 eV": 0.54, "0 to 1.5 eV": 0.95}, "shares_at_the_fermi_level_percent": {"La 5d": 72, "La 4f": 16, "Se 4p": 4, "Ge 4p": 2, "S 3p": 2, "the rest": 5}, "states_at_the_fermi_level_per_eV_per_atom_of_its_element": {"La 5d": 0.67, "La 4f": 0.15, "Ge 4s": 0.002, "Ge 4p": 0.15, "Se 4p": 0.068, "S 3p": 0.043}}, "structure": {"cell": {"a": 8.488, "c": 21.102}, "sites": [["La", "6c", 0, 0, 0.2559], ["La", "18h", 0.1655, 0.8345, 0.5879], ["Ge", "3a", 0, 0, 0], ["Se", "3b", 0, 0, 0.5], ["Se", "9d", 0.5, 0, 0.5], ["S", "9e", 0.5, 0, 0]], "relaxed_in": "r²SCAN+rVV10", "starting_structure": "a calculated one from the Alexandria database"}, "ground_state": {"method": "r²SCAN+rVV10", "program": "our DFT code", "energy_above_hull_meV_per_atom": 9, "magnetic_order": "none"}, "notes_on_the_results": {"notes": ["Part of La 5d lies far down, among the s bands, which pull its lower mark down to −8.9 eV, and can pull its centre too, which comes out at −3.17 eV, so neither is given as a value.", "Within 1.5 eV of the Fermi level the density of states, per eV and atom and averaged over about 0.1 eV, is highest (3.28) at the upper end of that range. Within 1.5 eV of the Fermi level it is lowest (0.082) at −1.35 eV."]}, "run_times": {"this_property": ["Our DFT code, r²SCAN+rVV10 single point with density of states (16 atoms, 5×5×5 k-mesh, 10×10×10 k-mesh for the density of states): 85 s on 16 vCPUs (Intel Xeon)."]}}